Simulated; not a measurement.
{"formula": "VAsO4", "space_group": "P2_1/c", "property": "magnetic ground state among collinear orders", "method": {"name": "r²SCAN", "program": "dft", "known_error": "On insulators without a U in our tests, it told rightly whether a magnet has a net moment or is an antiferromagnet in 124 of 135, missed measured ordered moments by 0.4 μB on average, and gave an order to 9 of 22 that really have none. Its competing phases and elements may have used any of our builds. Put on one zero, their energies agreed within 0.13 meV per atom in nine of ten, but about one magnetic run in fifty ended in another state."}, "notes": ["The moments are spins alone, and a site's is that within a sphere whose radius is about 0.4 of its atom's shortest bond."], "caution": "Some of these results are doubtful; see the notes after them.", "structure": {"cell": {"a": 6.412, "b": 5.961, "c": 7.916, "beta": 113.13}, "sites": [["V", "4e", 0.1331, 0.1082, 0.2118], ["As", "4e", 0.294, 0.6013, 0.1441], ["O", "4e", 0.1134, 0.6705, 0.5701], ["O", "4e", 0.1459, 0.0534, 0.7441], ["O", "4e", 0.2879, 0.4871, 0.9496], ["O", "4e", 0.449, 0.1691, 0.2068]], "relaxed_in": "r²SCAN", "starting_structure": "a calculated one from the Materials Project"}, "values": {"magnetic_order": "ferromagnetic", "kind_of_order_is_decided_in_this_method": true, "net_moment_μB_per_formula_unit": 2.0, "magnetisation_T": 0.34, "site_moments_μB": {"V": 1.44}, "list_of_orders": [{"order": "parallel spins", "energy_meV_per_magnetic_atom": 0}, {"order": "spins opposed in none of the V–V pairs at 3.36 Å, none at 3.60 Å and all at 5.27 Å", "energy_meV_per_magnetic_atom": 2.2}, {"order": "spins opposed in none of the V–V pairs at 3.36 Å, half at 3.60 Å and none at 5.27 Å", "energy_meV_per_magnetic_atom": 4.6}, {"order": "spins opposed in 1/4 of the V–V pairs at 3.36 Å, half at 3.60 Å and 1/4 at 5.27 Å", "energy_meV_per_magnetic_atom": 6.6}, {"order": "spins opposed in all of the V–V pairs at 3.36 Å, none at 3.60 Å and none at 5.27 Å", "energy_meV_per_magnetic_atom": 8.1}]}, "ground_state": {"method": "r²SCAN", "program": "dft", "energy_above_hull_meV_per_atom": 164}, "notes_on_the_results": {"notes": ["By their coarse meshes of k-points, the list's energies can be several meV off.", "Another structure of this formula, one built by analogy with a form of VPO₄, in space group Cmcm, lies 90 meV per atom below the crystal.", "This is the lowest state found from 15 collinear starts. The list's distances and energies, per V, are from rougher runs with fewer k-points, on the structure relaxed from parallel spins. With the full k-points, and relaxed only where that promised a gain, the best other state lies 2.2 meV per V higher. The list leaves out further states, from +7.1 up.", "Without a U, the gap in r²SCAN of a compound with moments on an open d shell can be several times too narrow."]}}